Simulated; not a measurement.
{"series": "surface segregation, as the face changes (dopant: P; its sublattice: C sites; crystal: 4H-SiC; cover: H)", "what_changes": "the face", "about": "These values are gathered from the members' own records, and the series may have further members that aren't given here. A pair of members is compared in the methods that have both. The methods disagree on it if two put it in opposite orders, each by more than any stated margin, and it's otherwise too close to tell if one is within that margin. Signs are counted likewise. A percentage is null where the mean size is within the margin. Agreement between methods doesn't show that they're right.", "quantities": [{"quantity": "the segregation energy from a deep layer to the lowest site in the outermost layer of the atoms that it replaces, with any cover left in place, in eV", "methods_and_checks": ["Plane-wave PAW DFT on slabs in VASP 6.6.1, with no zero-point terms. The structures were relaxed with r²SCAN+rVV10, and any other method is a single point on those. This sort of step missed our check against measurements. Against 6 measured segregation enthalpies on Si(001) and Ge(001), r²SCAN+rVV10 was off by 0.29 eV on average (53% of their mean size), and too low in 4. On the same structures the error was 0.30 eV (53%) in HSE06-D3(BJ), 0.26 eV (47%) in rev-vdW-DF2, 0.28 eV (51%) in RPBE. Of 9 differences over 0.3 eV between those cases, r²SCAN+rVV10 had the right sign in 8, and was off by 0.39 eV (72%) on average. The references are all one laboratory's, from growth that may not have reached equilibrium, and no compound was checked. These checks, and any counts of repeated searches, are from calculations in our DFT code, another code. On our DFT code's structures for 81 cases, VASP's barriers and energies differed from that code's by a mean 0.016 eV in r²SCAN+rVV10 (1.4% of their mean size), by 0.009 eV or less in HSE06-D3(BJ) and RPBE (under 1%), and by 0.031 eV in rev-vdW-DF2 (3%). In the 38 quickest of 64 cases that were repeated whole, r²SCAN+rVV10's values differed by a median 0.013 eV (1%). But three of those searches ended with another path or site, and had values up to fourfold, or 1.5 eV, apart. RPBE has no dispersion term, so can put a state that dispersion binds, as it does a large adsorbed molecule, far too high. The methods' agreement is therefore also counted without it. "], "members": [{"member": "(000-1)", "note": "Its own record lists a doubt.", "r²SCAN+rVV10": -0.84, "HSE06-D3(BJ)": -0.68, "rev-vdW-DF2": -0.65, "RPBE": -0.61}, {"member": "(0001)", "note": "Its own record lists a doubt.", "r²SCAN+rVV10": -0.63, "HSE06-D3(BJ)": -0.52, "rev-vdW-DF2": -0.55, "RPBE": -0.56}, {"member": "(11-20)", "r²SCAN+rVV10": -1.09, "HSE06-D3(BJ)": -0.9, "rev-vdW-DF2": -1.09, "RPBE": -1.06}], "agreement": {"margin": 0.03, "all methods but RPBE": {"on_each_member's_sign": {"agree": 3, "disagree": 0}, "on_each_pair's_order": {"agree": 3, "disagree": 0}}, "all methods": {"on_each_member's_sign": {"agree": 3, "disagree": 0}, "on_each_pair's_order": {"agree": 3, "disagree": 0}}, "HSE06-D3(BJ) against r²SCAN+rVV10": {"on_each_member's_sign": {"agree": 3, "disagree": 0}, "on_each_pair's_order": {"agree": 3, "disagree": 0}, "mean_difference": 0.153, "mean_absolute_difference_as_percent_of_the_mean_size": 18.0, "mean_absolute_difference_in_changes_between_members_as_percent_of_their_mean_size": 17.4}, "rev-vdW-DF2 against r²SCAN+rVV10": {"on_each_member's_sign": {"agree": 3, "disagree": 0}, "on_each_pair's_order": {"agree": 3, "disagree": 0}, "mean_difference": 0.09, "mean_absolute_difference_as_percent_of_the_mean_size": 10.5, "mean_absolute_difference_in_changes_between_members_as_percent_of_their_mean_size": 41.3}, "RPBE against r²SCAN+rVV10": {"on_each_member's_sign": {"agree": 3, "disagree": 0}, "on_each_pair's_order": {"agree": 3, "disagree": 0}, "mean_difference": 0.11, "mean_absolute_difference_as_percent_of_the_mean_size": 12.9, "mean_absolute_difference_in_changes_between_members_as_percent_of_their_mean_size": 43.5}}}, {"quantity": "the segregation energy from a deep layer to the lowest site in the second outermost layer of the atoms that it replaces, with any cover left in place, in eV", "methods_and_checks": ["Plane-wave PAW DFT on slabs in VASP 6.6.1, with no zero-point terms. The structures were relaxed with r²SCAN+rVV10, and any other method is a single point on those. This sort of step missed our check against measurements. Against 6 measured segregation enthalpies on Si(001) and Ge(001), r²SCAN+rVV10 was off by 0.29 eV on average (53% of their mean size), and too low in 4. On the same structures the error was 0.30 eV (53%) in HSE06-D3(BJ), 0.26 eV (47%) in rev-vdW-DF2, 0.28 eV (51%) in RPBE. Of 9 differences over 0.3 eV between those cases, r²SCAN+rVV10 had the right sign in 8, and was off by 0.39 eV (72%) on average. The references are all one laboratory's, from growth that may not have reached equilibrium, and no compound was checked. These checks, and any counts of repeated searches, are from calculations in our DFT code, another code. On our DFT code's structures for 81 cases, VASP's barriers and energies differed from that code's by a mean 0.016 eV in r²SCAN+rVV10 (1.4% of their mean size), by 0.009 eV or less in HSE06-D3(BJ) and RPBE (under 1%), and by 0.031 eV in rev-vdW-DF2 (3%). In the 38 quickest of 64 cases that were repeated whole, r²SCAN+rVV10's values differed by a median 0.013 eV (1%). But three of those searches ended with another path or site, and had values up to fourfold, or 1.5 eV, apart. RPBE has no dispersion term, so can put a state that dispersion binds, as it does a large adsorbed molecule, far too high. The methods' agreement is therefore also counted without it. "], "members": [{"member": "(000-1)", "note": "Its own record lists a doubt.", "r²SCAN+rVV10": -0.17, "HSE06-D3(BJ)": -0.16, "rev-vdW-DF2": -0.19, "RPBE": -0.18}, {"member": "(0001)", "note": "Its own record lists a doubt.", "r²SCAN+rVV10": -0.11, "HSE06-D3(BJ)": -0.07, "rev-vdW-DF2": -0.11, "RPBE": -0.12}, {"member": "(11-20)", "r²SCAN+rVV10": -0.35, "HSE06-D3(BJ)": -0.23, "rev-vdW-DF2": -0.36, "RPBE": -0.37}], "agreement": {"margin": 0.03, "all methods but RPBE": {"on_each_member's_sign": {"agree": 3, "disagree": 0}, "on_each_pair's_order": {"agree": 3, "disagree": 0}}, "all methods": {"on_each_member's_sign": {"agree": 3, "disagree": 0}, "on_each_pair's_order": {"agree": 3, "disagree": 0}}, "HSE06-D3(BJ) against r²SCAN+rVV10": {"on_each_member's_sign": {"agree": 3, "disagree": 0}, "on_each_pair's_order": {"agree": 3, "disagree": 0}, "mean_difference": 0.0567, "mean_absolute_difference_as_percent_of_the_mean_size": 27.0, "mean_absolute_difference_in_changes_between_members_as_percent_of_their_mean_size": 45.8}, "rev-vdW-DF2 against r²SCAN+rVV10": {"on_each_member's_sign": {"agree": 3, "disagree": 0}, "on_each_pair's_order": {"agree": 3, "disagree": 0}, "mean_difference": -0.01, "mean_absolute_difference_as_percent_of_the_mean_size": 4.8, "mean_absolute_difference_in_changes_between_members_as_percent_of_their_mean_size": 8.3}, "RPBE against r²SCAN+rVV10": {"on_each_member's_sign": {"agree": 3, "disagree": 0}, "on_each_pair's_order": {"agree": 3, "disagree": 0}, "mean_difference": -0.0133, "mean_absolute_difference_as_percent_of_the_mean_size": 6.3, "mean_absolute_difference_in_changes_between_members_as_percent_of_their_mean_size": 4.2}}}, {"quantity": "the segregation energy from a deep layer to a bare top site, whose covering atom goes to the gas as half a molecule, in eV", "methods_and_checks": ["Plane-wave PAW DFT on slabs in VASP 6.6.1, with no zero-point terms. The structures were relaxed with r²SCAN+rVV10, and any other method is a single point on those. This sort of step missed our check against measurements. Against 6 measured segregation enthalpies on Si(001) and Ge(001), r²SCAN+rVV10 was off by 0.29 eV on average (53% of their mean size), and too low in 4. On the same structures the error was 0.30 eV (53%) in HSE06-D3(BJ), 0.26 eV (47%) in rev-vdW-DF2, 0.28 eV (51%) in RPBE. Of 9 differences over 0.3 eV between those cases, r²SCAN+rVV10 had the right sign in 8, and was off by 0.39 eV (72%) on average. The references are all one laboratory's, from growth that may not have reached equilibrium, and no compound was checked. These checks, and any counts of repeated searches, are from calculations in our DFT code, another code. On our DFT code's structures for 81 cases, VASP's barriers and energies differed from that code's by a mean 0.016 eV in r²SCAN+rVV10 (1.4% of their mean size), by 0.009 eV or less in HSE06-D3(BJ) and RPBE (under 1%), and by 0.031 eV in rev-vdW-DF2 (3%). In the 38 quickest of 64 cases that were repeated whole, r²SCAN+rVV10's values differed by a median 0.013 eV (1%). But three of those searches ended with another path or site, and had values up to fourfold, or 1.5 eV, apart. RPBE has no dispersion term, so can put a state that dispersion binds, as it does a large adsorbed molecule, far too high. The methods' agreement is therefore also counted without it. "], "members": [{"member": "(000-1)", "note": "Its own record lists a doubt.", "r²SCAN+rVV10": -2.68, "HSE06-D3(BJ)": -2.56, "rev-vdW-DF2": -2.49, "RPBE": -2.53}, {"member": "(11-20)", "r²SCAN+rVV10": -2.62, "HSE06-D3(BJ)": -2.49, "rev-vdW-DF2": -2.58, "RPBE": -2.6}], "agreement": {"margin": 0.03, "all methods but RPBE": {"on_each_member's_sign": {"agree": 2, "disagree": 0}, "on_each_pair's_order": {"agree": 0, "disagree": 1}}, "all methods": {"on_each_member's_sign": {"agree": 2, "disagree": 0}, "on_each_pair's_order": {"agree": 0, "disagree": 1}}, "HSE06-D3(BJ) against r²SCAN+rVV10": {"on_each_member's_sign": {"agree": 2, "disagree": 0}, "on_each_pair's_order": {"agree": 1, "disagree": 0}, "mean_difference": 0.125, "mean_absolute_difference_as_percent_of_the_mean_size": 4.7, "mean_absolute_difference_in_changes_between_members_as_percent_of_their_mean_size": 16.7}, "rev-vdW-DF2 against r²SCAN+rVV10": {"on_each_member's_sign": {"agree": 2, "disagree": 0}, "on_each_pair's_order": {"agree": 0, "disagree": 1}, "mean_difference": 0.115, "mean_absolute_difference_as_percent_of_the_mean_size": 4.3, "mean_absolute_difference_in_changes_between_members_as_percent_of_their_mean_size": 250.0}, "RPBE against r²SCAN+rVV10": {"on_each_member's_sign": {"agree": 2, "disagree": 0}, "on_each_pair's_order": {"agree": 0, "disagree": 1}, "mean_difference": 0.085, "mean_absolute_difference_as_percent_of_the_mean_size": 3.2, "mean_absolute_difference_in_changes_between_members_as_percent_of_their_mean_size": 216.7}}}]}